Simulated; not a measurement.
{"material": "amorphous SiO₂/largely crystalline HfO₂ with an oxide layer of 75% Sn and 25% Nb", "family": "dipole layers between amorphous silica and largely crystalline hafnia", "design": {"dopant": "Sn", "codopant": "Nb", "share": 25}, "added_cations_1e14_per_cm2": {"Nb": 1.81, "Sn": 5.44}, "method": "Learned potentials made this structure. NEP89 quenched the two films, and PET-MAD relaxed them, and then, with every mass set to 25 u, melted the middle of the stack at 5000 K, held it at 3200 K for 4.5 ps, cooled it to 1400 K in 9 ps and then to 100 K, and relaxed it. r²SCAN at 500 eV (PAW, Γ point, dipole correction) then relaxed it for up to 12 steps, towards 0.12 eV/Å. Atoms tagged 0 stayed where the potentials put them, and those tagged 2 moved as one body. The undoped stacks' and crystalline oxides' values were calculated beforehand in the DFT code, with the same PAW files. A threshold shift is the vacuum step of a blank, which is the same stack with a layer of HfO₂, less this stack's.", "check_against_measurements": "This method missed its check: for six elements, differences between mean shifts were 0.32 V off, where 0.25 was allowed and predicting no change gives 0.44. That supports a large change's direction, and not its size. The other quantities are unchecked. No measured shift was compared for Nb. No measured shift was compared for Sn.", "limits": "There is no silicon channel, gate metal or fixed charge, and the layer was put at the interface by hand. The potentials have no explicit long-range electrostatics. PET-MAD's energies favour large dipoles more than r²SCAN's do, so it probably exaggerates differences between layers. The slab's free faces can set its gap. The melt's height is fixed by an assumed volume for each oxide, which the added thickness mostly repeats.", "note": "This is one small glass. Its step scatters from glass to glass by 0.6 to 1.2 V, depending on the layer, so only the mean of many is a prediction. A state's shares are as the DFT code divides it among the atoms, and another division would give other shares.", "zero_of_the_shifts": "The blank only adds HfO₂ to HfO₂, which should shift nothing, yet its vacuum step lies 0.26 ± 0.05 V from that of the stack with no layer, for an unknown cause. So the zero of these shifts is unsure by about that much, and those from the blank were mostly more negative than the measured ones. This layer's mean shift is negative from the blank and positive from the stack with no layer, so the calculation doesn't show which way it moves a threshold.", "threshold_shift_of_all_cells_V": {"mean": -0.129, "standard_error": 0.076, "cells": 112, "mean_from_the_stack_with_no_layer": 0.129}, "r2SCAN": {"vacuum_step_hafnia_less_silica_eV": -0.938, "slab_gap_eV": 2.904, "highest_filled_state_shares": {"O": 0.94, "Si": 0.04, "Hf": 0.02, "Sn": 0.0, "Nb": 0.0}, "lowest_empty_state_shares": {"O": 0.57, "Si": 0.05, "Hf": 0.04, "Sn": 0.34, "Nb": 0.01}, "threshold_shift_V": -0.038, "largest_force_left_eV_per_angstrom": 0.069, "dopants": {"Nb": {"effective_coordination_number": 4.78, "oxygen_bond_angstrom": 1.954, "share_of_its_oxygens_on_Si": 0.18, "share_of_its_oxygens_on_Hf": 0.64}, "Sn": {"effective_coordination_number": 5.19, "oxygen_bond_angstrom": 2.029, "share_of_its_oxygens_on_Si": 0.3, "share_of_its_oxygens_on_Hf": 0.59}}, "Si_O_Si_bridges": 43, "oxygens_on_one_Si": 11, "O_O_bonds": 0}, "structure_from_the_learned_potentials": {"cell_angstrom": [10.5, 10.5, 29.0], "elements": "O O O O O O Si O Si Si Si O O O O O Si Si Si O O O O O O Si Si Si O O O Si O O O O Si O O O O Si O O O O Si Si O O Si Si O O Si O O O O O Si Si Si Si O O O Si O O O Si O O Hf O O Hf O Hf O O O Hf O Hf O O O O Hf O Hf Hf Hf Hf O O O O O O Hf O O O Hf O Hf O O O O Hf O O Hf Hf O O O Hf O O Hf O Hf O O O Hf Hf O O O Hf Hf O O O O Hf O O O Sn O Nb Sn Sn O O Sn Sn O O O O O O O O O O O O Sn O Nb", "tags": "1011100110110100010100100110001000010111100100001000111100111110010101012111221222212211122121112112112221111211222212122112211221112212211122211111111111111111111111111", "positions_angstrom": [[7.572, 2.423, 9.914], [5.072, 6.774, 6.422], [5.58, 5.884, 9.803], [8.051, 4.122, 11.72], [9.535, 8.458, 11.366], [7.881, 7.636, 6.084], [1.552, 8.604, 6.427], [6.28, 8.165, 10.951], [3.985, 5.602, 9.751], [4.148, 9.952, 6.26], [6.268, 0.678, 13.548], [3.28, 6.73, 10.668], [2.979, 3.093, 6.329], [3.227, 2.384, 12.209], [3.766, 5.393, 8.152], [9.77, 1.144, 8.516], [4.413, 2.364, 6.56], [6.121, 8.167, 12.602], [8.202, 1.289, 8.92], [3.534, 4.171, 10.349], [1.189, 4.68, 7.911], [5.832, 3.13, 6.252], [2.136, 0.106, 12.378], [2.469, 7.542, 7.292], [9.342, 5.638, 5.363], [0.101, 7.248, 11.382], [3.525, 0.806, 11.886], [9.357, 4.074, 5.81], [6.7, 7.83, 8.276], [0.802, 9.751, 7.29], [0.696, 6.727, 9.966], [0.252, 5.694, 8.772], [4.373, 0.968, 5.712], [9.897, 6.681, 7.771], [2.63, 5.498, 5.828], [7.994, 6.344, 10.016], [3.447, 0.871, 8.714], [7.232, 1.573, 12.488], [0.442, 9.882, 9.868], [5.61, 3.383, 11.569], [9.672, 5.923, 11.904], [7.42, 2.819, 6.532], [1.883, 1.278, 8.53], [3.762, 4.868, 12.904], [0.444, 3.66, 5.722], [4.423, 2.023, 8.149], [1.805, 4.212, 6.454], [0.62, 0.262, 8.53], [4.28, 8.647, 16.425], [3.784, 10.035, 7.852], [9.432, 7.019, 6.231], [6.34, 7.835, 6.698], [6.907, 6.782, 13.083], [9.844, 4.599, 9.619], [6.593, 7.132, 9.756], [1.221, 7.502, 12.538], [8.34, 2.939, 5.124], [7.462, 1.465, 7.466], [3.503, 3.704, 15.62], [3.723, 0.606, 10.278], [4.043, 3.703, 11.813], [8.794, 5.148, 10.69], [4.005, 2.185, 15.236], [3.541, 6.37, 6.877], [8.438, 3.956, 7.208], [8.264, 10.452, 9.961], [2.795, 9.296, 5.554], [7.073, 2.756, 11.445], [5.598, 9.187, 6.134], [10.014, 0.515, 12.022], [0.24, 7.899, 5.688], [9.61, 10.009, 10.818], [7.917, 3.057, 21.858], [9.172, 4.641, 20.201], [7.543, 6.692, 19.74], [6.835, 10.456, 17.784], [7.916, 10.058, 21.858], [4.078, 1.303, 22.355], [8.264, 4.04, 14.692], [1.413, 6.552, 23.45], [7.96, 1.305, 23.815], [10.445, 6.554, 22.056], [10.444, 3.054, 22.058], [2.414, 2.933, 19.817], [2.708, 4.803, 23.826], [1.413, 3.052, 23.45], [1.376, 4.834, 19.968], [8.975, 6.436, 18.338], [3.849, 1.305, 20.227], [7.96, 4.805, 23.813], [6.668, 3.052, 23.445], [6.634, 4.861, 19.956], [9.33, 4.803, 22.342], [7.769, 3.114, 19.649], [2.739, 9.976, 19.729], [7.796, 10.16, 19.72], [0.267, 1.303, 23.871], [1.845, 9.427, 14.777], [9.152, 1.421, 20.061], [5.521, 1.302, 23.876], [3.464, 5.803, 17.809], [3.719, 8.166, 20.227], [1.414, 10.052, 23.451], [0.266, 4.804, 23.872], [2.667, 6.556, 21.869], [10.127, 8.533, 16.496], [9.603, 3.048, 15.745], [9.326, 9.942, 18.358], [8.437, 10.052, 16.097], [10.443, 10.052, 22.059], [1.338, 8.349, 19.577], [1.357, 1.113, 20.022], [5.191, 10.053, 22.063], [6.667, 6.552, 23.444], [2.708, 1.306, 23.827], [5.52, 8.302, 23.876], [2.326, 5.189, 16.24], [9.33, 1.303, 22.343], [9.028, 3.258, 17.923], [2.665, 3.057, 21.867], [7.918, 6.556, 21.858], [2.521, 6.539, 19.639], [1.027, 2.974, 18.312], [2.708, 8.305, 23.824], [4.08, 8.302, 22.353], [6.624, 1.35, 19.975], [5.09, 4.74, 18.604], [5.52, 4.802, 23.876], [7.96, 8.304, 23.812], [5.974, 6.643, 18.169], [10.387, 4.76, 18.548], [0.027, 1.215, 18.49], [0.266, 8.301, 23.872], [5.191, 3.052, 22.063], [1.759, 10.469, 17.818], [6.667, 10.051, 23.445], [9.331, 8.302, 22.342], [9.036, 8.247, 20.221], [2.669, 1.251, 14.889], [3.841, 3.073, 18.437], [5.192, 6.552, 22.061], [4.078, 4.802, 22.354], [2.665, 10.059, 21.868], [3.921, 4.954, 20.236], [6.319, 3.13, 18.128], [8.358, 5.668, 13.65], [4.389, 1.243, 16.588], [0.684, 0.483, 13.589], [2.998, 10.203, 16.256], [10.242, 8.05, 18.421], [0.13, 2.138, 14.212], [0.457, 4.402, 16.278], [0.539, 7.942, 14.799], [5.208, 1.41, 18.48], [9.902, 9.722, 14.312], [9.698, 1.163, 16.52], [9.745, 6.528, 14.639], [7.142, 8.432, 16.393], [7.3, 0.607, 14.931], [4.567, 7.962, 13.068], [4.413, 10.016, 18.516], [6.734, 9.502, 13.248], [6.594, 8.532, 19.551], [1.075, 6.391, 17.922], [5.294, 2.0, 14.301], [4.862, 0.322, 12.601], [3.133, 6.725, 12.696], [2.208, 6.555, 14.781], [5.769, 8.568, 17.606]]}, "structure_after_r2SCAN": {"cell_angstrom": [10.5, 10.5, 29.0], "elements": "O O O O O O Si O Si Si Si O O O O O Si Si Si O O O O O O Si Si Si O O O Si O O O O Si O O O O Si O O O O Si Si O O Si Si O O Si O O O O O Si Si Si Si O O O Si O O O Si O O Hf O O Hf O Hf O O O Hf O Hf O O O O Hf O Hf Hf Hf Hf O O O O O O Hf O O O Hf O Hf O O O O Hf O O Hf Hf O O O Hf O O Hf O Hf O O O Hf Hf O O O Hf Hf O O O O Hf O O O Sn O Nb Sn Sn O O Sn Sn O O O O O O O O O O O O Sn O Nb", "tags": "1011100110110100010100100110001000010111100100001000111100111110010101012111221222212211122121112112112221111211222212122112211221112212211122211111111111111111111111111", "positions_angstrom": [[7.604, 2.454, 9.869], [5.072, 6.774, 6.422], [5.604, 5.847, 9.786], [8.103, 4.093, 11.702], [9.525, 8.414, 11.308], [7.881, 7.636, 6.084], [1.552, 8.604, 6.427], [6.349, 8.115, 10.94], [4.014, 5.558, 9.741], [4.148, 9.952, 6.26], [6.445, 0.604, 13.469], [3.306, 6.695, 10.644], [2.979, 3.093, 6.329], [3.332, 2.314, 12.205], [3.766, 5.393, 8.152], [9.77, 1.144, 8.516], [4.413, 2.364, 6.56], [6.21, 8.088, 12.586], [8.202, 1.289, 8.92], [3.583, 4.118, 10.327], [1.189, 4.68, 7.911], [5.832, 3.13, 6.252], [2.252, 0.001, 12.234], [2.469, 7.542, 7.292], [9.342, 5.638, 5.363], [0.11, 7.225, 11.331], [3.65, 0.745, 11.847], [9.357, 4.074, 5.81], [6.7, 7.83, 8.276], [0.802, 9.751, 7.29], [0.738, 6.724, 9.93], [0.252, 5.694, 8.772], [4.373, 0.968, 5.712], [9.897, 6.681, 7.771], [2.63, 5.498, 5.828], [8.015, 6.291, 9.955], [3.447, 0.871, 8.714], [7.352, 1.49, 12.366], [0.436, 9.84, 9.83], [5.678, 3.34, 11.543], [9.697, 5.911, 11.849], [7.42, 2.819, 6.532], [1.883, 1.278, 8.53], [3.856, 4.822, 12.859], [0.444, 3.66, 5.722], [4.423, 2.023, 8.149], [1.805, 4.212, 6.454], [0.62, 0.262, 8.53], [4.593, 8.375, 16.104], [3.784, 10.035, 7.852], [9.432, 7.019, 6.231], [6.34, 7.835, 6.698], [6.98, 6.695, 13.067], [9.87, 4.572, 9.6], [6.621, 7.091, 9.733], [1.26, 7.459, 12.458], [8.34, 2.939, 5.124], [7.462, 1.465, 7.466], [3.71, 3.489, 15.482], [3.819, 0.595, 10.24], [4.112, 3.646, 11.784], [8.822, 5.125, 10.664], [4.198, 1.98, 15.116], [3.541, 6.37, 6.877], [8.438, 3.956, 7.208], [8.258, 10.444, 9.944], [2.795, 9.296, 5.554], [7.136, 2.734, 11.413], [5.598, 9.187, 6.134], [10.076, 0.441, 11.977], [0.24, 7.899, 5.688], [9.607, 9.966, 10.78], [8.282, 2.693, 21.56], [9.484, 4.311, 19.932], [7.86, 6.336, 19.451], [7.133, 10.146, 17.518], [8.282, 9.694, 21.561], [4.444, 0.939, 22.058], [8.372, 3.876, 14.582], [1.778, 6.188, 23.153], [8.326, 0.941, 23.518], [10.81, 6.19, 21.759], [10.81, 2.69, 21.761], [2.674, 2.581, 19.539], [3.073, 4.439, 23.529], [1.779, 2.688, 23.153], [1.709, 4.484, 19.665], [9.278, 6.111, 18.042], [4.191, 0.95, 19.922], [8.326, 4.441, 23.516], [7.033, 2.688, 23.147], [6.942, 4.519, 19.63], [9.696, 4.439, 22.045], [8.072, 2.787, 19.364], [3.107, 9.589, 19.45], [8.096, 9.837, 19.461], [0.632, 0.939, 23.573], [2.01, 9.235, 14.543], [9.488, 1.091, 19.744], [5.886, 0.938, 23.578], [3.77, 5.526, 17.538], [4.082, 7.792, 19.93], [1.779, 9.688, 23.153], [0.632, 4.44, 23.575], [3.032, 6.192, 21.571], [10.427, 8.3, 16.315], [9.73, 2.842, 15.608], [9.611, 9.589, 18.131], [8.65, 9.86, 15.872], [10.808, 9.688, 21.762], [1.674, 8.006, 19.308], [1.723, 0.709, 19.775], [5.557, 9.689, 21.766], [7.033, 6.188, 23.146], [3.073, 0.942, 23.53], [5.886, 7.938, 23.578], [2.528, 4.998, 16.026], [9.696, 0.939, 22.046], [9.153, 3.172, 17.601], [3.031, 2.693, 21.57], [8.283, 6.193, 21.56], [2.858, 6.191, 19.375], [1.17, 2.577, 18.122], [3.074, 7.941, 23.527], [4.445, 7.938, 22.056], [6.945, 1.015, 19.72], [5.381, 4.409, 18.29], [5.886, 4.438, 23.578], [8.325, 7.94, 23.515], [6.295, 6.313, 17.844], [10.669, 4.442, 18.28], [0.421, 0.724, 18.242], [0.632, 7.938, 23.575], [5.557, 2.689, 21.766], [2.115, 10.07, 17.54], [7.033, 9.688, 23.148], [9.696, 7.939, 22.045], [9.38, 7.874, 19.942], [2.889, 1.041, 14.724], [4.08, 2.761, 18.169], [5.557, 6.188, 21.764], [4.444, 4.438, 22.057], [3.031, 9.695, 21.571], [4.275, 4.637, 19.942], [6.572, 2.754, 17.857], [8.41, 5.548, 13.634], [4.622, 0.931, 16.375], [0.825, 0.326, 13.465], [3.292, 9.891, 15.928], [10.546, 7.71, 18.184], [0.335, 1.972, 14.086], [0.706, 4.11, 16.076], [0.676, 7.756, 14.584], [5.498, 1.065, 18.241], [10.038, 9.506, 14.146], [9.921, 0.936, 16.376], [9.899, 6.305, 14.534], [7.451, 8.155, 16.083], [7.563, 0.56, 14.795], [4.655, 7.901, 13.039], [4.782, 9.639, 18.261], [6.846, 9.416, 13.226], [6.942, 8.183, 19.248], [1.378, 6.075, 17.653], [5.516, 1.897, 14.208], [4.99, 0.241, 12.54], [3.216, 6.675, 12.648], [2.357, 6.416, 14.598], [6.084, 8.231, 17.316]]}, "run_times": ["melt and quench of 2 cells with the learned potential PET-MAD, 64 runs (169 atoms): 3,264 to 5,570 s each on 4 vCPUs (AMD EPYC, Intel Xeon).", "r²SCAN relaxation, 126 runs (169 atoms): 157 to 1,310 s each on 16 vCPUs (AMD EPYC, Intel Xeon).", "HSE06 single point, 3 runs (169 atoms): 434 to 859 s each on 16 vCPUs (AMD EPYC, Intel Xeon)."]}